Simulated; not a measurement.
{"formula": "HoAsO4", "space_group": "I4_1/amd", "property": "point defect", "of": {"defect": "interstitial As"}, "method": {"name": "HSE06 supercell at one k-point, with the atoms held where r²SCAN left them after a search in PBEsol, and corrected for its size", "program": "VASP 6.6.1, with our DFT code for the band gap and the permittivities, and pydefect 0.10.1 for the correction"}, "notes": ["Charges from +5 to −1 were calculated, in a supercell of 72 atoms whose images lie 9.9 Å apart. There, at one mean-value k-point, away from Γ, VASP relaxed 26 defect structures with PBEsol, and then, with r²SCAN, the best at each charge that the defect held. A relaxation stops, often at its first step in the second functional, once it is predicted to gain under 4 meV more in the first or 8 meV in the second, and that gain is counted. One that runs out of steps may have up to 50 meV left. The size correction (after Kumagai and Oba) uses a static permittivity of 8.8 to 10.1 by axis.", "Each charge's spin was chosen at a k-point that splits degenerate levels, and in PBEsol unless another came close there, so a higher one may be the true one. Only its likeliest places were calculated, so a lower one may have been missed. Only the nearest neighbours are listed, so longer bonds may be left out.", "The remaining notes are on the crystal's structure and ground state.", "Ho is calculated as trivalent, with its 4f electrons held in the core, so their moment and levels are left out. Its PAW file is pslibrary's, regenerated with an added f projector that was set by agreement with VASP.", "The gap in r²SCAN is usually too narrow, but the 4f levels that are left out, above all Pr's and Tb's, can really lie inside a wide gap, and make the real one narrower still."], "caution": "Some of these results are doubtful; see the notes after them.", "values": {"host_band_gap_eV": 6.07, "stable_charges": [5, 3, 1, 0, -1], "transition_levels": [{"charges": "+5/+3", "above_valence_band_eV": 1.05, "below_conduction_band_eV": 5.02}, {"charges": "+3/+1", "above_valence_band_eV": 2.34, "below_conduction_band_eV": 3.73}, {"charges": "+1/0", "above_valence_band_eV": 4.26, "below_conduction_band_eV": 1.82}, {"charges": "0/-1", "above_valence_band_eV": 4.51, "below_conduction_band_eV": 1.56}]}, "structure": {"origin_choice": 2, "cell": {"a": 7.027, "c": 6.264}, "sites": [["Ho", "4a", 0, 0.75, 0.125], ["As", "4b", 0, 0.25, 0.375], ["O", "16h", 0, 0.068, 0.1995]], "relaxed_in": "r²SCAN", "starting_structure": "a calculated one from the Materials Project"}, "ground_state": {"method": "r²SCAN", "program": "our DFT code", "energy_above_hull_meV_per_atom": 0, "magnetic_order_without_4f_moments": "none"}, "notes_on_the_results": {"notes": ["VASP then ran HSE06 on seven of the defect's structures and on the perfect cell, with the atoms held. Those are the states that were stable in r²SCAN or might become so, and the hybrid hasn't tested any other charge. The valence-band top is the perfect cell's highest level, moved by r²SCAN's step from its k-point to the true top, and the gap of 6.1 eV is HSE06's by our DFT code. The 4f electrons of Ho are held in the core, so any band edge, level or trapping that they would bring is left out.", "As the Fermi level rises through the gap, the defect's charge goes from +5 to +3, then +1, then 0, then −1. (+5/+3) lies 1.05 eV above the valence-band top and 5.02 eV below the conduction-band bottom. It takes more than one electron at once (negative U), and there the charge +4 lies 0.43 eV higher. (+3/+1) lies 2.34 eV above the valence-band top and 3.73 eV below the conduction-band bottom. It takes more than one electron at once (negative U), and there the charge +2 lies 0.23 eV higher. (+1/0) lies 4.26 eV above the valence-band top and 1.82 eV below the conduction-band bottom. (0/−1) lies 4.51 eV above the valence-band top and 1.56 eV below the conduction-band bottom.", "Counting from the valence-band top, the study from r²SCAN's energies, in the same gap, has (+5/+3) at 0.98 eV; (+3/+1) at 2.27 eV; (+1/0) at 4.14 eV; (0/−1) at 4.55 eV.", "At a charge of +3, it has 5 O at 1.94 to 2.18 Å. At a charge of +1, it has 2 O at 1.70 to 1.82 Å, and one As atom has moved 1.2 Å away from it. At a charge of +5, it has 6 O at 1.69 to 1.97 Å, and one O atom has moved 1.0 Å towards it. At a charge of 0, with one unpaired electron and 52% of the atoms' spin on one As, it has 2 O at 1.72 to 1.86 Å, and one As atom has moved 1.3 Å away from it. At a charge of −1, it has 1 O at 1.79 Å, and one O atom has moved 0.9 Å away from it.", "At a charge of +5 the correction for the cell's size is 6.0 eV. It takes the charge as a point, and hasn't been tested here at so high a charge, so what rests on that state is less sure than usual.", "HSE06 often makes so wide a gap too narrow, by a few tenths of an eV or, in the widest, by over 2 eV, so levels may lie further from one edge or both than is given, and one just inside the true gap may be missed.", "The remaining notes are on the crystal's structure and ground state.", "Only estimates put some other structures of this formula higher, so one may still be lower. They rest partly on a stored DFT result in our DFT code's r²SCAN+rVV10, shifted by a fit to the scale of our DFT code's r²SCAN, and partly on a structure that a learned potential relaxed, and DFT didn't."], "on_the_method": {"known_error": "This sort of defect wasn't checked systematically, but donors' levels deeper than 0.1 eV were 0.3 eV from measured ones on average, and anion vacancies' 0.5 eV."}}, "run_times": {"this_property": ["Our DFT code, r²SCAN single point (12 atoms, 4×4×4 k-mesh): 6 s on 4 vCPUs (AMD EPYC).", "Our DFT code, HSE06 single point with band energies (12 atoms, 32 k-points, bands at 2 k-points): 26 s on 16 vCPUs (AMD EPYC).", "Our DFT code, r²SCAN single point with band energies (12 atoms, 5×5×5 k-mesh, bands at 4 k-points): 6 s on 4 vCPUs (AMD EPYC).", "Our DFT code, r²SCAN DFPT Γ-point phonons, permittivity and Born charges with their ground state (12 atoms, 4×4×4 k-mesh, 4×4×4 k-mesh for the field's response in a reduced basis, 8×8×8 k-mesh for the sum of the electric susceptibility): 3.0 min on 16 vCPUs (AMD EPYC).", "pydefect, finite-size charge corrections, 38 runs: 2 to 4 s each on 4 vCPUs (AMD EPYC), summing to 92 s.", "Its runs, timed or not, include those on the perfect crystal, and the semilocal search for the defect's structures."]}}